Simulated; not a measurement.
{"formula": "SrCe2Se4", "space_group": "I-42d", "property": "electric field gradients and quadrupole couplings", "method": {"name": "r²SCAN+rVV10", "program": "dft", "known_error": "In our tests on 74 crystals, none a known magnet or with a U, 83 quadrupole couplings lay typically 10% from the measured ones, but small ones can be far off, and in four salts with nearly degenerate d orbitals Fe's Mössbauer splittings were mostly 1.6 to 3 times too large."}, "notes": ["The gradients are for atoms at rest. Vzz is the tensor's principal value of largest size. A coupling is the size of eQVzz/h, for the isotope's tabulated quadrupole moment Q (Stone, IAEA, INDC(NDS)-0833, 2021).", "Spin–orbit coupling is left out, which can move the gradients at and beside Ce. In our tests it moved some heavy elements' by next to nothing, and Bi's in Bi₂Se₃ by over half.", "The gradients are those of the magnetic state, whose order, uneven filling of the orbitals or slight distortion can give a site a gradient or an asymmetry that the structure's symmetry forbids. Where it makes a site's atoms differ, the largest is given. An NQR line leaves out the hyperfine field of that order, which would split it.", "The remaining notes are on the crystal's structure and ground state.", "r²SCAN leaves the 4f electron of trivalent Ce at the Fermi level, which can make an insulator a metal. A partly filled 4f shell has several states in r²SCAN, and a calculation can end in one that is up to 0.1 eV per atom above the lowest.", "r²SCAN+rVV10 can choose the wrong magnetic order, or give one to a crystal that really has none."], "caution": "Some of these results are doubtful; see the notes after them.", "values": {"sites": {"Sr": {"Vzz_1e21_V_per_m2": 2.49, "asymmetry": 0.0, "Vzz_axis": "along c", "isotope": "87Sr", "quadrupole_coupling_size_MHz": 18.4, "highest_NQR_line_MHz": 3.06}, "Ce": {"Vzz_1e21_V_per_m2": null}, "Se": {"Vzz_1e21_V_per_m2": -2.92, "asymmetry": 0.95}}}, "structure": {"cell": {"a": 9.069, "c": 9.029}, "sites": [["Sr", "4a", 0, 0, 0], ["Ce", "8d", 0.3726, 0.25, 0.125], ["Se", "16e", 0.0747, 0.1741, 0.3075]], "relaxed_in": "r²SCAN+rVV10", "starting_structure": "a calculated one from the Materials Project"}, "ground_state": {"method": "r²SCAN+rVV10", "program": "dft", "energy_above_hull_meV_per_atom": 0, "magnetic_order": "antiferromagnetic", "kind_of_order_is_decided_in_this_method": false}, "notes_on_the_results": {"notes": ["In 10²¹ V/m², Vzz comes out as +7.17 (asymmetry 0.52) at Ce. That isn't given as a value, since the f shell may be partly filled, and this calculation can't be relied on for which of its orbitals are filled.", "Where the asymmetry is near 1, Vzz's sign and axis say little.", "The remaining notes are on the crystal's structure and ground state.", "Learned potentials relaxed some other structures of this formula and put them higher, and DFT didn't calculate them, so one may still be lower.", "The magnetic order is undecided, since the states that were compared may fill their orbitals differently.", "Beside the open 4f shell of trivalent Ce, the gap in r²SCAN+rVV10 usually opens at the 4f levels, and one of this size was typically a third of HSE06's in our tests."]}, "run_times": {"this_property": ["r²SCAN+rVV10 single point with electric field gradients (28 atoms, 48 k-points, spin-polarised): 19 min on 32 vCPUs (Intel Xeon)."]}}